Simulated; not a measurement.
{"formula": "Na3Y(CO3)3", "space_group": "Ama2", "property": "Bader charges", "method": {"name": "r²SCAN, with Bader's analysis of the density", "program": "our DFT code", "known_error": "In our tests on over 100 crystals, our DFT code's and VASP's mean charges of an element differed by 0.01 e in the median, and by about 0.3 e at most, in perchlorates, where our DFT code's match a calculation with all the electrons."}, "notes": ["A Bader charge is not an oxidation state: in a salt it's usually smaller, and in an alloy it also counts how the atoms share the space.", "Our own script averages the atoms' charges, and gives any maximum of the density on a bond between two like atoms of a non-metal or metalloid to those atoms.", "The remaining notes are on the crystal's structure and ground state.", "The gap in r²SCAN is typically 20 to 30% too narrow, by our tests."], "values": {"mean_charges_e": {"Na": 0.9, "Y": 2.32, "C": 2.36, "O": -1.34}, "mean_basin_volumes_Å3": {"Na": 8.1, "Y": 12.0, "C": 3.3, "O": 15.1}}, "structure": {"cell": {"a": 9.85, "b": 10.883, "c": 7.03}, "sites": [["Na", "4a", 0, 0, 0], ["Na", "4b", 0.25, 0.0189, 0.3154], ["Na", "4b", 0.25, 0.2967, 0.4292], ["Y", "4b", 0.25, 0.2281, 0.9279], ["C", "4b", 0.25, 0.0129, 0.7019], ["C", "8c", 0.0016, 0.293, 0.7553], ["O", "4b", 0.25, 0.0116, 0.888], ["O", "4b", 0.25, 0.1183, 0.6208], ["O", "4b", 0.25, 0.4126, 0.1079], ["O", "8c", 0.0135, 0.191, 0.8434], ["O", "8c", 0.1099, 0.3586, 0.732], ["O", "8c", 0.1139, 0.1686, 0.1957]], "relaxed_in": "r²SCAN", "starting_structure": "a measured one from the Crystallography Open Database"}, "ground_state": {"method": "r²SCAN", "program": "our DFT code", "energy_above_hull_meV_per_atom": 0, "magnetic_order": "none"}, "notes_on_the_results": {"notes": ["The basins leave out 3% of the cell, where the density is under 0.001 electrons per bohr³."]}, "run_times": {"this_property": ["Our DFT code, r²SCAN single point with Bader charges (32 atoms, 108 k-points): 17 s on 16 vCPUs (AMD EPYC)."]}}